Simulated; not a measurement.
{"material": "amorphous Si₅₆Ge₂₅Zn₁₂Ti₇ oxide", "family": "silicate glasses and oxynitrides", "design": {"base": "Si", "second": "Ge", "second_percent": 25, "third": "Ti", "third_percent": 7, "fourth": "Zn", "fourth_percent": 12, "nitrogen": 0}, "nominal_atomic_percent": {"Ge": 8.68, "O": 65.28, "Si": 19.44, "Ti": 2.43, "Zn": 4.17}, "method": "The learned potential PET-MAD-S 1.6 cooled 6 melts of about 99 atoms (starting temperature 3900 to 4300 K) at 86 to 95 K/ps, with its pressure corrected to DFT's, to 45% of their starting temperature, and then to 300 K in a few ps. r²SCAN+rVV10 then relaxed each glass's atoms and volume at 0 K. Springs kept the hot anions from pairing. So fast a quench leaves more disorder than a real glass has, and the composition may really crystallise or unmix. VASP then calculated the cells in r²SCAN+rVV10 at one k-point, without spin. A cell counts as relaxed if no force is over 0.15 eV/Å. A learned potential proposes how the ions follow a strain or a field, and directions in which it slides are pinned. That can leave one cell's modulus a fifth too high. The moduli are Voigt's averages, an upper bound. Neighbours are counted within 1.32 times the cation's usual distance to its three nearest anions, and their means are over the cations. The mean bond length averages each kind of bond's median. The formation energy is from the elements' crystals and molecules, whose runs had their own cutoff and k-meshes, with no correction. The electrons' responses are plain r²SCAN's. The spectrum is of independent electrons on a finer mesh, with the empty bands raised by HSE06's shift. Tauc's line is fitted where α is 30,000 to 100,000 per cm, and no gap is given where it ends well below the cells' lowest transitions. The index is at 633 nm, from ε∞ in a finite field, with that spectrum's dispersion.", "check_against_measurements": {"summary": "Against measurements on dense films and bulk glasses of oxides and oxynitrides, this method's mean error, and its root-mean-square error in a change, were: density 1% low and 5% (45 cases); Young's modulus 18% low and 21% (29 cases); index 1% high and 3% (34 cases); dielectric constant κ 3% low and 37% (76 cases); Tauc gap 13% low and 23% (31 cases, and 1 with no value). Over amorphous materials of all sorts, they were 1% high and 2% for 50 bond lengths, and 1% high and 13% for 53 coordination numbers. No formation energy or thermal conductivity was compared.", "properties": {"density": {"bar": "met", "least_change_taken_as_resolved": "12%"}, "Young's modulus": {"bar": "missed, with an error in a change of 21% (23% among films), against a bar of 11% and 64% for predicting no change", "least_change_taken_as_resolved": "26%"}, "refractive index": {"bar": "missed, with an error in a change of 4.1% among films, against a bar of 3.5% and 19% for predicting no change", "least_change_taken_as_resolved": "7%"}, "dielectric constant κ": {"bar": "missed, with an error in a change of 37% (45% among films), against a bar of 15% and 90% for predicting no change", "least_change_taken_as_resolved": "45%"}, "Tauc gap": {"bar": "missed, with an error in a change of 23%, against a bar of 9% and 39% for predicting no change", "least_change_taken_as_resolved": "26%"}, "mean bond length": {"bar": "missed, with an error in a change of 2.7% among films, against a bar of 2% and 22% for predicting no change", "least_change_taken_as_resolved": "4%"}, "mean coordination number": {"bar": "missed, with an error in a change of 13% (15% among films), against a bar of 10% and 69% for predicting no change", "least_change_taken_as_resolved": "17%"}}}, "density_g_per_cm3": {"mean": 2.885, "standard_error": 0.053, "cells": 6}, "youngs_modulus_gpa": {"mean": 53.232, "standard_error": 4.443, "cells": 5}, "refractive_index": {"mean": 1.579, "standard_error": 0.018, "cells": 4}, "static_dielectric_constant": {"mean": 5.647, "standard_error": 0.368, "cells": 4}, "tauc_gap_ev": {"mean": 5.095, "standard_error": 0.183, "cells": 4}, "mean_coordination": {"mean": 4.034, "standard_error": 0.02, "cells": 6}, "mean_bond_length_angstrom": {"mean": 1.71, "standard_error": 0.001, "cells": 6}, "formation_energy_ev_per_atom": {"mean": -2.517, "standard_error": 0.009, "cells": 6}, "reuss_lower_bound_on_youngs_modulus_gpa": 46.167, "neighbours": {"Ge": {"O": {"number": 4.058, "median_distance_angstrom": 1.749}}, "O": {"Ge": {"number": 0.542, "median_distance_angstrom": 1.749}, "Si": {"number": 1.193, "median_distance_angstrom": 1.623}, "Ti": {"number": 0.167, "median_distance_angstrom": 1.836}, "Zn": {"number": 0.244, "median_distance_angstrom": 1.965}}, "Si": {"O": {"number": 4.0, "median_distance_angstrom": 1.623}}, "Ti": {"O": {"number": 4.643, "median_distance_angstrom": 1.836}}, "Zn": {"O": {"number": 3.8, "median_distance_angstrom": 1.965}}}, "spectrum": {"note": "Near and below the gap it includes the defect states that so fast a quench leaves.", "photon_energy_ev": [4.1, 4.6, 5.1, 5.6, 6.1, 6.6, 7.1, 7.6, 8.1], "epsilon_2": [0.0, 0.002, 0.013, 0.16, 0.546, 0.724, 0.921, 1.097, 1.192]}, "notes_on_the_results": {"remarks": ["Cell 6 gave no elastic constants. They came out unstable, which this method's noise can cause.", "HSE06's highest filled and lowest empty levels at Γ, which may be a defect's, lie 4.45, 4.89, 5.10, 4.23 eV apart in the cells. It puts the six levels on each side of the gap 1.35 eV further apart, on average, than r²SCAN does.", "Tauc's line is fitted to the cells' mean r²SCAN spectrum of independent electrons, raised by that much, where α is 30,000 to 100,000 cm⁻¹. α first reaches 10,000 cm⁻¹ at 5.40 eV and 100,000 cm⁻¹ at 6.15 eV.", "The cells' own indices are 1.565, 1.556, 1.563, 1.632, and those cells' mean density is 2.888 g/cm³."]}, "run_times": ["melt and quench on the learned potential PET-MAD-S 1.6 (with VASP's single points, to correct its pressure), 6 runs (98 to 103 atoms): 4,497 to 7,396 s each on 4 vCPUs (Intel Xeon).", "r²SCAN+rVV10 relaxation in VASP, 6 runs (98 to 103 atoms): 1,281 to 2,571 s each on 16 vCPUs (AMD EPYC, Intel Xeon).", "r²SCAN response to a field in VASP, 4 runs (98 to 101 atoms): 1,196 to 2,347 s each on 16 vCPUs (AMD EPYC, Intel Xeon).", "r²SCAN+rVV10 force constants in VASP, 4 runs (98 to 101 atoms): 1,050 to 1,692 s each on 16 vCPUs (AMD EPYC, Intel Xeon).", "r²SCAN+rVV10 elastic constants in VASP, 5 runs (98 to 101 atoms): 2,174 to 3,590 s each on 16 vCPUs (AMD EPYC, Intel Xeon).", "HSE06 levels in VASP, 4 runs (98 to 101 atoms): 253 to 291 s each on 16 vCPUs (AMD EPYC).", "r²SCAN optical spectrum in VASP, 4 runs (98 to 101 atoms): 477 to 648 s each on 16 vCPUs (AMD EPYC, Intel Xeon).", "r²SCAN response to a field in VASP (again, by damped steps, as the Born charges had missed their sum rule) (98 atoms): 3,141 s on 16 vCPUs (AMD EPYC).", "r²SCAN+rVV10 elastic constants in VASP, with no result: 3,563 s on 16 vCPUs (AMD EPYC)."]}